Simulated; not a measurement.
{"formula": "LaZn3Ge2", "space_group": "C2/m", "property": "optical response and colour of a metal", "method": {"name": "r²SCAN", "program": "dft", "known_error": "In our tests on 21 metals, its reflectance near 633 nm missed the measured one by 4 percentage points in the median, but by 19 to 28 in copper, TiN and AuAl₂, and in an earlier test by 38 in VN."}, "notes": ["The spectrum is that of independent particles, without local fields or spin–orbit coupling. The free electrons' damping isn't calculated, but taken as 0.1 eV. The transitions between bands are smeared by 0.1 eV, and their lifetimes, which would smooth peaks and dips, are left out.", "A reflectance is a flat surface's at normal incidence, and the colour is that of its mirror reflection in daylight. They and ε are means over polarisations. The film is free-standing and has that mean ε, and the sunlight is AM1.5G. The sphere is far smaller than the wavelength, and a value for a range is a mean over photon energy. The dip is the lowest clear local minimum from 390 to 750 nm, and its place is only rough.", "r²SCAN misplaces the f levels of La, so the transitions from or to them are unreliable.", "The lowest plasmon is taken as the first energy at which ε₁ rises through zero with an ε₂ under 2, or under 5 if that zero is sharp. The strongest peak of energy loss can lie far higher. Over 8 eV ε₁ often grazes zero, so the plasmon can be many eV wide, and another zero could have counted. Its energy hasn't been tested against measurement."], "structure": {"cell": {"a": 16.181, "b": 4.139, "c": 7.701, "beta": 116.66}, "sites": [["La", "4i", 0.1445, 0, 0.0527], ["Zn", "4i", 0.0444, 0, 0.3949], ["Zn", "4i", 0.3124, 0, 0.5457], ["Zn", "4i", 0.4048, 0, 0.3285], ["Ge", "4i", 0.2032, 0, 0.702], ["Ge", "4i", 0.4814, 0, 0.8181]], "relaxed_in": "r²SCAN", "starting_structure": "a calculated one from the Alexandria database"}, "values": {"unscreened_plasma_energy_of_free_electrons_eV": 3.93, "least_unscreened_plasma_energy_over_polarisations_eV": 3.53, "polarisation_of_plasmon_and_onset": "in the direction in which the crystal conducts best", "lowest_plasmon_eV": 13.65, "interband_onset_eV": null, "reflectance_percent": {"450 nm": 56, "550 nm": 55, "633 nm": 59, "650 nm": 59}, "permittivity_at_633_nm": {"ε1": -0.23, "ε2": 25}, "dip_in_reflectance": {"wavelength_nm": 530, "reflectance_percent": 55}, "interband_ε2": {"0.5 eV": 69, "0.75 eV": 54, "1 eV": 43, "1.25 eV": 31, "1.5 eV": 26, "2 eV": 24, "3 eV": 23, "5 eV": 7.8}, "plasmonic_quality_−ε1/ε2_at_633_nm": 0.01, "colour_CIELAB": {"L*": 80, "a*": 2, "b*": 0, "C*": 2}, "sunlight_absorbed_by_an_opaque_piece_percent": 39, "daylight_through_a_10_nm_film_percent": 19, "width_of_hyperbolic_range_eV": 0.0, "absorption_of_a_small_sphere_in_water_um2_per_um3": {"400 to 700 nm": 11, "700 to 1350 nm": 4.3}, "mean_interband_ε2_from_800_to_2500_nm": 43}, "ground_state": {"method": "r²SCAN", "program": "dft", "energy_above_hull_meV_per_atom": 114, "magnetic_order": "none"}, "notes_on_the_results": {"notes": ["The free electrons' plasma energy is 3.93 eV (4.3 along c, 3.9 along b and 3.5 perpendicular to the bc plane). The plasmon is given for light polarised in the direction in which the crystal conducts best. With the transitions between bands, the lowest plasmon lies at 13.65 eV, where that polarisation's ε₁ rises through zero and ε₂, with the free electrons' part, is 0.56.", "For light polarised in the direction in which the crystal conducts best, the ε₂ of the transitions between bands is already over 1 at 0.3 eV, the lowest energy that is looked at, so no onset is given. A clear window, in which it stays under 1 just above the plasmon, is looked for only where the plasmon lies under 5 eV.", "At 633 nm, by axis, ε is −9.6 + 23i at 26° from c, 2.1 + 27i along b and 6.8 + 25i at 53° from a. Depending on the polarisation, the reflectance runs from 54 to 65%, a contrast of 11 points.", "The absorption of a small sphere of it in water has no strong, clear peak between 0.5 and 5 eV, but rises to 59 μm² per μm³ by 5 eV. The sphere's plasmon needs ε₁ near −3.5 and a small ε₂.", "From 0.77 eV to 2.91 eV, ε₁ is negative for one polarisation and positive for another, and that is the widest of several such stretches. But to count as hyperbolic it has to be larger in size than ε₂ in both, and no such range is 0.05 eV wide. Within that stretch it comes nearest at 1.47 eV, where ε is −14 + 29i at 19° from c and 10 + 23i at 46° from a."]}, "run_times": {"this_property": ["r²SCAN single point with independent-particle optics (12 atoms, 288 k-points, 144-point k-mesh for the optics, 168 bands, k·p interpolation between the k-points): 53 s on 16 vCPUs (Intel Xeon)."]}}